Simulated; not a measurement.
{"material": "amorphous Hf₀.₆Pr₀.₄O₁.₃₁N₀.₃₃ on monolayer MoSe₂", "family": "amorphous insulators on monolayer channels", "design": {"channel": "MoSe2", "host": "Hf", "guest": "Pr", "share": 0.4, "nitrogen": 0.2}, "what": "one periodic stack of amorphous Hf₀.₆Pr₀.₄O₁.₃₁N₀.₃₃ and monolayer MoSe₂, with two interfaces", "formula": "Hf27Mo12Pr18H8N16O61Se24", "method": "A stack is periodic, with one perfect trigonal prismatic sheet of 12 formula units between the two faces of a film of the insulator. The film was melted and quenched alone by the learned potential PET-MAD, with every mass set to 25 u, and four hydrogens on each face, which extra anions balance (two H₂O in an oxide). Restraints kept it within 21 Å, the anions apart, and each hydrogen on an anion near its face. That potential, with D3's dispersion, laid the sheet on the film and set the stack's height. Then r²SCAN+rVV10 relaxed its atoms for up to about eight steps at Γ, and r²SCAN at one other k-point lined up the sheet and the film's middle by the potentials at their atoms. The insulator's edges are medians over 6 cells of the glass alone, which PET-MAD quenched and r²SCAN relaxed. They are from PBE0 with 1/ε∞ of exact exchange, in one snapshot of PET-MAD's zero-point and 300 K vibrations. The sheet is cut from the 2H crystal, as r²SCAN+rVV10 relaxes that. Its edges are the free sheet's in HSE06, each moved as spin–orbit coupling moves r²SCAN's. The code is our DFT code, but for the crystal, the spin–orbit shifts and the glass's ε∞, which are VASP's.", "check_against_measurements": {"summary": "This method failed its check, against 20 barriers for holes by photoemission on MoS₂ and WS₂ of one or more layers. A change of insulator was 1.31 eV off (root mean square), where 0.5 was allowed and predicting no change gives 1.28. The values were 1.0 eV off, and the worst, one each of TiO₂ and ZnO, 2.5 eV. Three changes of channel on silica were 0.95 eV off, against 0.57. Six conduction edges by internal photoemission were from 0.4 eV too low to 1.4 eV too high. These figures are from before hydrogen was tethered to the anions in the melt. The channel's gap, which the barrier for electrons subtracts, is unchecked, as are the density, the permittivity and the bonds.", "properties": {}}, "known_limit": "Where our DFT code holds a lanthanide's 4f shell in the core, it uses pslibrary's PAW files with an added f projector. That projector was set by agreement with VASP, so a repeat in VASP isn't wholly independent.", "caveats": ["The barriers rest on the dipoles of the film's faces, which the potential and the assumed amount of hydrogen set, and the standard errors leave that out. The potential feels no long-range field, and nothing keeps a film unpolarised. So a stack's barriers are for the film's middle, between faces whose own can differ by 2 eV. An insulator that is grown on a sheet may meet it quite differently, and its screening of the sheet's gap isn't included.", "A stack has a gap if r²SCAN gives it over 0.3 eV at its one k-point. The others are averaged in, and the mean is unsound if they are the majority.", "The learned potential treated Pr as La. DFT has Pr with its 4f shell in the core, so the edges leave out any 4f levels.", "By our own rule, a cell is partly crystallised if its cations' strongest Bragg peak is over half a perfect crystal's. Glassy ones have 0.15 to 0.4 of it, and some lie between.", "The hybrid's gaps of these glasses can miss those of real films by about 2 eV either way. Silica's is 9.9 eV against a measured 8.9 (Afanas'ev and Stesmans, 2000).", "The quick quench leaves defects in some films, such as molecules of water, or silicon with under four anions."], "this_stack": {"electron_barrier_ev": 2.495, "hole_barrier_ev": 0.094, "r2scan_gap_at_one_k_point_ev": 1.051}, "mean_of_all_stacks": {"electron_barrier_ev": 2.563, "hole_barrier_ev": 0.029, "percent_with_a_gap": 93.75}, "partly_crystallised": false, "strongest_bragg_peak_of_the_cations": 0.27, "closest_pair_across_without_hydrogen": {"atoms": "Se–O", "angstrom": 2.99}, "hydrogens_on_no_anion": 0, "oxygens_with_two_or_more_hydrogens": 2, "quench_ps": 13.8, "structure_from_learned_potential": {"lattice_angstrom": [[11.46, 0.0, 0.0], [-5.73, 9.924, 0.0], [0.0, 0.0, 25.28]], "sites_fractional": [["Mo", 0.19, 0.6883, 0.0707], ["Se", 0.8583, 0.3587, 0.0044], ["Se", 0.8561, 0.3541, 0.1362], ["Mo", 0.3576, 0.0247, 0.07], ["Se", 0.0238, 0.6887, 0.0057], ["Se", 0.0251, 0.689, 0.137], ["Mo", 0.1914, 0.189, 0.0702], ["Se", 0.8597, 0.8545, 0.0073], ["Se", 0.8581, 0.8567, 0.1352], ["Mo", 0.3562, 0.5232, 0.0711], ["Se", 0.0237, 0.1896, 0.0048], ["Se", 0.0269, 0.1921, 0.1344], ["Mo", 0.5218, 0.8534, 0.0685], ["Se", 0.1908, 0.523, 0.0046], ["Se", 0.189, 0.5221, 0.1366], ["Mo", 0.5244, 0.3561, 0.0711], ["Se", 0.1902, 0.0222, 0.0045], ["Se", 0.1924, 0.0243, 0.1366], ["Mo", 0.6891, 0.688, 0.0711], ["Se", 0.3584, 0.3574, 0.006], ["Se", 0.3568, 0.3555, 0.1363], ["Mo", 0.858, 0.0239, 0.0698], ["Se", 0.5234, 0.6869, 0.0039], ["Se", 0.5231, 0.6906, 0.1362], ["Mo", 0.6903, 0.1923, 0.0692], ["Se", 0.355, 0.8557, 0.0044], ["Se", 0.359, 0.8586, 0.1338], ["Mo", 0.8581, 0.5228, 0.0716], ["Se", 0.5234, 0.1911, 0.0041], ["Se", 0.5247, 0.1901, 0.1357], ["Mo", 0.0274, 0.8562, 0.0714], ["Se", 0.6918, 0.5229, 0.0059], ["Se", 0.6902, 0.523, 0.1371], ["Mo", 0.024, 0.3574, 0.0702], ["Se", 0.691, 0.0235, 0.0039], ["Se", 0.6852, 0.0221, 0.1319], ["O", 0.6892, 0.9714, 0.702], ["Pr", 0.4798, 0.6768, 0.3973], ["O", 0.6136, 0.456, 0.5683], ["Pr", 0.0717, 0.2856, 0.393], ["Pr", 0.5588, 0.854, 0.2597], ["Hf", 0.8244, 0.0195, 0.7714], ["Hf", 0.7796, 0.0392, 0.6303], ["Hf", 0.0738, 0.2605, 0.8424], ["O", 0.4824, 0.05, 0.3491], ["Hf", 0.0649, 0.7967, 0.7916], ["O", 0.8529, 0.0593, 0.2278], ["O", 0.8184, 0.6066, 0.3351], ["Pr", 0.3003, 0.5753, 0.6231], ["O", 0.22, 0.0429, 0.6815], ["N", 0.348, 0.4119, 0.5687], ["O", 0.6459, 0.1121, 0.2539], ["Pr", 0.6304, 0.544, 0.2902], ["O", 0.4808, 0.057, 0.7362], ["O", 0.4352, 0.922, 0.5379], ["N", 0.4135, 0.4596, 0.4559], ["N", 0.7085, 0.9821, 0.3335], ["O", 0.0581, 0.8794, 0.594], ["Hf", 0.0607, 0.275, 0.7092], ["N", 0.2013, 0.3148, 0.7784], ["O", 0.4101, 0.2908, 0.7301], ["Pr", 0.2256, 0.1938, 0.2873], ["N", 0.0193, 0.0659, 0.726], ["O", 0.6742, 0.4355, 0.4367], ["Hf", 0.0399, 0.5409, 0.5013], ["O", 0.0698, 0.9598, 0.3257], ["N", 0.5614, 0.8877, 0.4506], ["Pr", 0.3555, 0.9409, 0.6614], ["O", 0.2264, 0.1851, 0.3831], ["Pr", 0.5811, 0.7357, 0.8339], ["O", 0.0049, 0.5651, 0.7723], ["Pr", 0.4175, 0.3089, 0.6289], ["O", 0.2317, 0.5334, 0.3576], ["O", 0.9777, 0.1423, 0.3167], ["O", 0.7542, 0.4455, 0.7554], ["O", 0.8731, 0.7129, 0.8155], ["O", 0.7313, 0.802, 0.7565], ["O", 0.3607, 0.0945, 0.2648], ["Hf", 0.6375, 0.0474, 0.3974], ["O", 0.8394, 0.3655, 0.5155], ["O", 0.4052, 0.6414, 0.5275], ["O", 0.3615, 0.6867, 0.8247], ["Hf", 0.0682, 0.6378, 0.6946], ["N", 0.5717, 0.1504, 0.4526], ["Pr", 0.885, 0.0327, 0.4916], ["Hf", 0.5517, 0.1986, 0.2933], ["O", 0.2645, 0.0099, 0.4654], ["O", 0.9037, 0.5418, 0.6423], ["O", 0.9946, 0.8904, 0.4761], ["Pr", 0.924, 0.3699, 0.6081], ["N", 0.7273, 0.0269, 0.5538], ["Hf", 0.2303, 0.4162, 0.5077], ["N", 0.313, 0.7315, 0.2561], ["N", 0.9761, 0.3792, 0.2834], ["O", 0.1505, 0.7478, 0.8534], ["O", 0.2508, 0.3949, 0.2681], ["O", 0.5626, 0.5466, 0.7876], ["O", 0.9455, 0.6541, 0.523], ["O", 0.9675, 0.1921, 0.6367], ["O", 0.3408, 0.8002, 0.3884], ["Hf", 0.2195, 0.133, 0.7503], ["Pr", 0.6968, 0.2193, 0.7298], ["Hf", 0.1145, 0.9869, 0.407], ["N", 0.1907, 0.7387, 0.4833], ["N", 0.8969, 0.2204, 0.7565], ["Pr", 0.8067, 0.6483, 0.6], ["O", 0.6344, 0.9478, 0.8086], ["Hf", 0.6213, 0.7648, 0.6857], ["Hf", 0.148, 0.6411, 0.3966], ["N", 0.9396, 0.4981, 0.4108], ["Hf", 0.7677, 0.3247, 0.4411], ["O", 0.209, 0.7216, 0.6371], ["O", 0.0766, 0.4281, 0.8603], ["N", 0.1187, 0.4745, 0.5568], ["Pr", 0.6016, 0.1553, 0.5497], ["O", 0.8024, 0.8278, 0.2651], ["O", 0.1016, 0.8055, 0.3928], ["Hf", 0.3852, 0.4482, 0.7451], ["O", 0.2013, 0.9961, 0.8015], ["Hf", 0.1584, 0.599, 0.8209], ["N", 0.9651, 0.7585, 0.7118], ["Hf", 0.106, 0.8454, 0.521], ["O", 0.922, 0.0691, 0.8413], ["Hf", 0.0117, 0.9259, 0.6697], ["Hf", 0.8796, 0.468, 0.324], ["O", 0.7105, 0.3926, 0.2725], ["Pr", 0.2499, 0.8798, 0.3095], ["Hf", 0.7561, 0.6267, 0.7537], ["Hf", 0.3751, 0.9071, 0.4612], ["O", 0.4829, 0.3263, 0.3283], ["O", 0.154, 0.4955, 0.4506], ["O", 0.823, 0.8798, 0.6395], ["Pr", 0.4456, 0.2771, 0.4218], ["O", 0.7444, 0.2588, 0.3507], ["O", 0.542, 0.798, 0.6189], ["O", 0.7565, 0.8754, 0.8975], ["O", 0.2693, 0.3776, 0.6766], ["O", 0.735, 0.7658, 0.3865], ["O", 0.7142, 0.1819, 0.6395], ["O", 0.4376, 0.6359, 0.7128], ["O", 0.8299, 0.173, 0.4312], ["O", 0.6616, 0.6106, 0.6777], ["O", 0.9579, 0.0243, 0.4069], ["O", 0.4342, 0.1289, 0.6044], ["O", 0.5221, 0.6728, 0.3081], ["O", 0.6749, 0.7346, 0.5245], ["Hf", 0.5175, 0.5349, 0.5243], ["Pr", 0.3966, 0.9158, 0.8049], ["Hf", 0.8534, 0.9289, 0.341], ["O", 0.0831, 0.6324, 0.3191], ["O", 0.0807, 0.4602, 0.6829], ["Hf", 0.1838, 0.5216, 0.282], ["Pr", 0.8411, 0.6592, 0.426], ["O", 0.1874, 0.2417, 0.894], ["N", 0.2243, 0.7836, 0.7462], ["O", 0.0925, 0.2315, 0.483], ["Hf", 0.5595, 0.8336, 0.5341], ["Hf", 0.8292, 0.1798, 0.2906], ["H", 0.8466, 0.9711, 0.2364], ["H", 0.8214, 0.0554, 0.1917], ["H", 0.8715, 0.816, 0.2486], ["H", 0.288, 0.7489, 0.219], ["H", 0.8507, 0.4797, 0.7679], ["H", 0.2538, 0.2913, 0.9208], ["H", 0.8294, 0.9607, 0.8791], ["H", 0.8026, 0.85, 0.9231]]}, "structure_after_r2scan": {"lattice_angstrom": [[11.46, 0.0, 0.0], [-5.73, 9.924, 0.0], [0.0, 0.0, 25.28]], "sites_fractional": [["Mo", 0.2052, 0.7238, 0.0657], ["Se", 0.8729, 0.3934, 0.9991], ["Se", 0.8706, 0.3904, 0.1314], ["Mo", 0.3729, 0.0596, 0.0652], ["Se", 0.0394, 0.7242, 0.9998], ["Se", 0.0397, 0.7237, 0.1322], ["Mo", 0.2044, 0.2245, 0.0653], ["Se", 0.8765, 0.8915, 0.0015], ["Se", 0.8739, 0.8912, 0.1303], ["Mo", 0.371, 0.5575, 0.0663], ["Se", 0.0381, 0.2252, 0.9993], ["Se", 0.0387, 0.2254, 0.1311], ["Mo", 0.5369, 0.89, 0.0641], ["Se", 0.2053, 0.5574, 0.9997], ["Se", 0.2033, 0.5559, 0.1318], ["Mo", 0.5385, 0.3916, 0.0655], ["Se", 0.2054, 0.0583, 0.9995], ["Se", 0.2073, 0.0597, 0.1317], ["Mo", 0.7054, 0.7243, 0.0657], ["Se", 0.3713, 0.3918, 0.0001], ["Se", 0.3714, 0.3903, 0.1316], ["Mo", 0.8728, 0.059, 0.0648], ["Se", 0.5374, 0.7221, 0.9997], ["Se", 0.5391, 0.7262, 0.1317], ["Mo", 0.7048, 0.2271, 0.0642], ["Se", 0.3702, 0.8909, 0.999], ["Se", 0.3728, 0.8928, 0.1305], ["Mo", 0.8725, 0.5584, 0.0659], ["Se", 0.5378, 0.226, 0.9989], ["Se", 0.5394, 0.2258, 0.1312], ["Mo", 0.0422, 0.8912, 0.0662], ["Se", 0.7061, 0.5586, 0.9998], ["Se", 0.705, 0.5578, 0.1317], ["Mo", 0.0376, 0.3909, 0.0654], ["Se", 0.7054, 0.0585, 0.9985], ["Se", 0.7016, 0.0587, 0.1277], ["O", 0.6873, 0.9635, 0.7027], ["Pr", 0.47, 0.6612, 0.4021], ["O", 0.6157, 0.4523, 0.5696], ["Pr", 0.0623, 0.2705, 0.3972], ["Pr", 0.5506, 0.8372, 0.2621], ["Hf", 0.8192, 0.0078, 0.7729], ["Hf", 0.7816, 0.0331, 0.6323], ["Hf", 0.0535, 0.2513, 0.8379], ["O", 0.477, 0.0394, 0.3516], ["Hf", 0.055, 0.7848, 0.7933], ["O", 0.8476, 0.0505, 0.2268], ["O", 0.843, 0.6144, 0.3353], ["Pr", 0.2967, 0.5681, 0.6252], ["O", 0.214, 0.0279, 0.6841], ["N", 0.349, 0.4053, 0.5707], ["O", 0.6438, 0.1055, 0.2551], ["Pr", 0.6307, 0.5422, 0.3084], ["O", 0.4765, 0.0498, 0.7371], ["O", 0.4335, 0.9147, 0.5395], ["N", 0.4152, 0.4516, 0.4573], ["N", 0.6992, 0.9668, 0.3351], ["O", 0.0496, 0.8672, 0.5953], ["Hf", 0.0646, 0.2707, 0.7101], ["N", 0.1992, 0.3074, 0.7797], ["O", 0.4068, 0.2822, 0.7309], ["Pr", 0.2373, 0.1922, 0.2952], ["N", 0.0178, 0.0564, 0.7286], ["O", 0.6735, 0.4286, 0.4314], ["Hf", 0.0385, 0.5313, 0.5031], ["O", 0.0931, 0.961, 0.3264], ["N", 0.5594, 0.8769, 0.4528], ["Pr", 0.3536, 0.938, 0.6624], ["O", 0.2182, 0.18, 0.3893], ["Pr", 0.5697, 0.729, 0.8307], ["O", 0.9946, 0.559, 0.7741], ["Pr", 0.4361, 0.3178, 0.6322], ["O", 0.2243, 0.5096, 0.359], ["O", 0.9685, 0.1259, 0.3186], ["O", 0.745, 0.4294, 0.7546], ["O", 0.8631, 0.7008, 0.8173], ["O", 0.7267, 0.7919, 0.7573], ["O", 0.3636, 0.0909, 0.2649], ["Hf", 0.6326, 0.0349, 0.4], ["O", 0.8337, 0.3543, 0.5174], ["O", 0.4027, 0.6316, 0.528], ["O", 0.3556, 0.6883, 0.831], ["Hf", 0.0634, 0.6286, 0.6955], ["N", 0.5704, 0.1436, 0.4547], ["Pr", 0.8764, 0.0173, 0.4925], ["Hf", 0.5499, 0.1908, 0.296], ["O", 0.262, 0.0022, 0.4661], ["O", 0.8999, 0.5327, 0.6425], ["O", 0.9892, 0.8792, 0.4776], ["Pr", 0.9223, 0.3615, 0.6097], ["N", 0.7242, 0.0168, 0.5564], ["Hf", 0.2261, 0.4023, 0.511], ["N", 0.3091, 0.724, 0.2548], ["N", 0.9719, 0.3706, 0.2822], ["O", 0.1379, 0.7373, 0.8564], ["O", 0.2408, 0.3815, 0.2623], ["O", 0.5581, 0.5358, 0.7908], ["O", 0.941, 0.6445, 0.5236], ["O", 0.9685, 0.1847, 0.6386], ["O", 0.3391, 0.787, 0.3906], ["Hf", 0.2182, 0.1222, 0.7518], ["Pr", 0.6948, 0.2054, 0.732], ["Hf", 0.1121, 0.978, 0.4085], ["N", 0.1879, 0.7293, 0.4856], ["N", 0.9045, 0.2142, 0.7615], ["Pr", 0.8069, 0.6454, 0.6023], ["O", 0.6295, 0.9464, 0.8073], ["Hf", 0.6153, 0.7551, 0.6868], ["Hf", 0.1478, 0.6267, 0.3978], ["N", 0.9405, 0.4884, 0.4131], ["Hf", 0.7632, 0.3159, 0.4421], ["O", 0.2062, 0.7159, 0.6396], ["O", 0.0705, 0.422, 0.8598], ["N", 0.1168, 0.4647, 0.5586], ["Pr", 0.6016, 0.1451, 0.5519], ["O", 0.7943, 0.815, 0.2653], ["O", 0.1011, 0.7957, 0.395], ["Hf", 0.3825, 0.4393, 0.7468], ["O", 0.2004, 0.985, 0.8028], ["Hf", 0.1533, 0.596, 0.8212], ["N", 0.9566, 0.747, 0.713], ["Hf", 0.1005, 0.8348, 0.523], ["O", 0.9071, 0.0546, 0.8446], ["Hf", 0.0072, 0.9163, 0.672], ["Hf", 0.8805, 0.4609, 0.3256], ["O", 0.7034, 0.3881, 0.2783], ["Pr", 0.2497, 0.8718, 0.314], ["Hf", 0.7483, 0.6133, 0.7553], ["Hf", 0.3701, 0.8964, 0.4633], ["O", 0.4717, 0.3112, 0.3337], ["O", 0.1552, 0.4849, 0.4531], ["O", 0.8173, 0.8674, 0.6411], ["Pr", 0.4397, 0.2637, 0.4265], ["O", 0.7463, 0.2503, 0.352], ["O", 0.5289, 0.7819, 0.6211], ["O", 0.743, 0.8575, 0.8964], ["O", 0.2702, 0.3756, 0.6779], ["O", 0.7165, 0.7314, 0.3815], ["O", 0.7153, 0.1751, 0.6416], ["O", 0.4362, 0.6328, 0.7188], ["O", 0.8272, 0.1596, 0.4319], ["O", 0.6485, 0.5944, 0.6788], ["O", 0.945, 0.9986, 0.4066], ["O", 0.4371, 0.129, 0.6073], ["O", 0.5048, 0.6563, 0.3097], ["O", 0.6754, 0.7295, 0.5263], ["Hf", 0.517, 0.5284, 0.5259], ["Pr", 0.3862, 0.91, 0.807], ["Hf", 0.8384, 0.9124, 0.3416], ["O", 0.0874, 0.6211, 0.3212], ["O", 0.0762, 0.4512, 0.684], ["Hf", 0.1828, 0.5098, 0.2827], ["Pr", 0.8494, 0.6531, 0.4271], ["O", 0.1633, 0.2251, 0.8934], ["N", 0.2166, 0.767, 0.75], ["O", 0.0854, 0.2162, 0.4864], ["Hf", 0.5553, 0.8234, 0.5369], ["Hf", 0.8277, 0.1718, 0.2918], ["H", 0.8439, 0.9634, 0.2343], ["H", 0.8056, 0.0452, 0.1928], ["H", 0.8622, 0.7969, 0.2514], ["H", 0.28, 0.7469, 0.2197], ["H", 0.8425, 0.467, 0.7671], ["H", 0.2531, 0.2925, 0.903], ["H", 0.8155, 0.9486, 0.878], ["H", 0.7974, 0.8215, 0.9098]]}, "definitions": "The barrier for holes is the channel's valence edge less the insulator's, and that for electrons is the insulator's conduction edge less the channel's. By our own rule, the glass's valence edge passes over one filled level for every 20 anions, which in oxides usually puts it 0.2 to 0.7 eV under the highest, and with nitrogen can put it further. Its conduction edge passes over up to as many empty levels that are spread over fewer than ten atoms.", "run_times": ["r²SCAN and HSE06 on the channel in our DFT code, 2 runs (3 to 12 atoms): 10 to 58 s each on 16 vCPUs (AMD EPYC).", "melt, quench and vibrations of the glass with PET-MAD, 6 runs (100 atoms): 880 to 1,924 s each on 4 vCPUs (AMD EPYC, Intel Xeon).", "r²SCAN relaxation of the glass in our DFT code, 6 runs (100 atoms): 159 to 1,098 s each on 16 vCPUs (AMD EPYC).", "levels of the glass in our DFT code, once with HSE06 and twice with dielectric-dependent PBE0, 6 runs (100 atoms): 478 to 856 s each on 16 vCPUs (AMD EPYC, Intel Xeon).", "melt and quench of the film with PET-MAD, 16 runs (130 atoms): 857 to 2,210 s each on 4 vCPUs (AMD EPYC, Intel Xeon).", "relaxation of the sheet on the film with PET-MAD and D3, 16 runs (166 atoms): 291 to 896 s each on 4 vCPUs (AMD EPYC, Intel Xeon).", "r²SCAN+rVV10 relaxation of the stack in our DFT code, 16 runs (166 atoms): 149 to 264 s each on 16 vCPUs (AMD EPYC, Intel Xeon)."]}